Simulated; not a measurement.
{"formula": "K3LaTh2Te6", "space_group": "C2/m", "property": "relaxed structure and formation energy", "method": {"name": "r²SCAN+rVV10", "program": "our DFT code"}, "notes": ["A learned potential took the relaxation's first steps, and DFT finished it. No distortion of lower symmetry was looked for, except any that an order of spins or orbitals brings, so the crystal may be unstable against one.", "The values with spin–orbit coupling rest on a further run, with no atom moved. All the others leave it out. In our tests on ThN and ThTe, the coupling raised the formation energy by 0.01 eV per atom in our DFT code, but by 0.06 and 0.03 in VASP.", "The hull is built from a list of measured and predicted phases of these elements, in the same method. Most of those were relaxed by a learned potential and then loosely by DFT, which in a few left the potential's cell as it was.", "In our tests the cohesive energies of Th to Cm missed by up to 1 eV per atom.", "The states at the Fermi level are averaged over about 0.1 eV.", "A label such as K1 counts that element's sites, in the structure's order.", "The formation energy is relative to bcc K, double hcp La, fcc Th and trigonal Te.", "Our list of phases has no other structure of this formula, so none was compared.", "Thorium has no stable isotope, so this crystal is radioactive."], "values": {"formation_energy_eV_per_atom": -1.496, "energy_above_hull_meV_per_atom": 34, "cohesive_energy_eV_per_atom": 4.39, "band_gap_eV": 0.0, "states_at_fermi_level_per_eV_per_atom": 0.59, "unenhanced_sommerfeld_coefficient_mJ_per_K2_per_mol_of_atoms": 1.38, "density_g_per_cm3": 5.63, "volume_Å3_per_atom": 36.53, "magnetic_order": "none", "formation_energy_with_spin_orbit_eV_per_atom": -1.491, "band_gap_with_spin_orbit_eV": 0.0, "states_at_fermi_level_with_spin_orbit_per_eV_per_atom": 0.57, "dimensions_of_bonding": 3, "is_polar": false, "nearest_neighbours_Å": {"Th–Te": 3.17, "La–Te": 3.24, "K–Te": 3.42}, "neighbours": {"K1": "6 Te (2 at 3.42 and 4 at 3.48 Å) [KTe₆ octahedron, angles 81 to 99°]", "K2": "6 Te (2 at 3.44, 2 at 3.47 and 2 at 3.49 Å) [KTe₆ octahedron, angles 80 to 100°]", "La": "6 Te (2 at 3.24 and 4 at 3.25 Å) [LaTe₆ octahedron]", "Th": "6 Te (4 at 3.17 and 2 at 3.18 Å) [ThTe₆ octahedron]", "Te1": "2 Th at 3.17 Å, 1 La at 3.24 Å and 3 K (1 at 3.42 and 2 at 3.47 Å)", "Te2": "2 Th at 3.17 and 3.18 Å, 1 La at 3.25 Å and 3 K (1 at 3.44, 1 at 3.48 and 1 at 3.49 Å)"}, "lowest_mixture_of_other_formulas": [{"formula": "K2ThTe3", "space_group": "C2/m", "share_of_atoms": 0.5, "formation_energy_eV_per_atom": -1.471, "structure_is_by_analogy": true}, {"formula": "KLaTe2", "space_group": "R-3m", "share_of_atoms": 0.333, "formation_energy_eV_per_atom": -1.745, "structure_is_from": "the Materials Project"}, {"formula": "ThTe", "space_group": "Pm-3m", "share_of_atoms": 0.167, "formation_energy_eV_per_atom": -1.277, "structure_is_from": "the Materials Project"}], "energy_above_that_mixture_meV_per_atom": 34}, "structure": {"cell": {"a": 7.834, "b": 13.576, "c": 8.648, "beta": 107.59}, "sites": [["K", "2a", 0, 0, 0], ["K", "4g", 0, 0.3362, 0], ["La", "2d", 0, 0.5, 0.5], ["Th", "4h", 0, 0.1672, 0.5], ["Te", "4i", 0.2333, 0, 0.723], ["Te", "8j", 0.2453, 0.3297, 0.7244]], "relaxed_in": "r²SCAN+rVV10", "before_relaxation": {"source": "a calculated one from the Alexandria database", "space_group": "C2/m", "cell": {"a": 7.876, "b": 13.643, "c": 8.806, "beta": 107.36}, "sites": [["K", "2a", 0, 0, 0], ["K", "4g", 0, 0.3355, 0], ["La", "2d", 0, 0.5, 0.5], ["Th", "4h", 0, 0.1669, 0.5], ["Te", "4i", 0.2322, 0, 0.7194], ["Te", "8j", 0.2439, 0.3295, 0.7199]]}}, "notes_on_the_results": {"notes": ["Through its 6 Te, La shares edges with 6 Th. Through its 6 Te, Th shares edges with 3 La and 3 Th. That count leaves out K.", "No lower state came from starting with parallel or opposed spins."], "on_the_method": {"known_error": "On compounds with a large volume per atom in our tests, it missed measured formation enthalpies by 0.06 eV per atom and volumes by 1.7% on average. Its competing phases and elements may have used any of our builds. Put on one zero, their energies agreed within 0.13 meV per atom in nine of ten, but about one magnetic run in fifty ended in another state."}}, "run_times": {"relaxation_and_ground_state": ["The learned potential PET-MAD, first guess at the structure, which DFT may not use (12 atoms): 10 s on 4 vCPUs (Intel Xeon).", "Our DFT code, r²SCAN+rVV10 single point (12 atoms, 3×3×3 k-mesh, spin-polarised): 26 s on 4 vCPUs (Intel Xeon).", "Our DFT code, r²SCAN+rVV10 single point, 12 runs (light settings): from 7 s (12 atoms, 90 k-points) to 55 s (24 atoms, 50 k-points, spin-polarised) on 16 vCPUs, summing to 5.0 min.", "Our DFT code, r²SCAN+rVV10 relaxation, 2 runs (12 atoms): 29 s (245 k-points, 2 steps) and 44 s (100 k-points, 6 steps) on 16 vCPUs (Intel Xeon).", "Our DFT code, r²SCAN+rVV10 single point with band energies (12 atoms, 108 k-points, bands at 196 k-points): 39 s on 16 vCPUs (Intel Xeon).", "Our DFT code, r²SCAN+rVV10 single point with density of states (12 atoms, 45 k-points, 360-point k-mesh for the density of states): 20 s on 16 vCPUs (Intel Xeon).", "Our DFT code, r²SCAN+rVV10+SOC single point with density of states (12 atoms, 45 k-points, 360-point k-mesh for the density of states): 96 s on 16 vCPUs (Intel Xeon).", "Together these used 2.4 vCPU-hours."]}}